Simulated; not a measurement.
{"formula": "CaPa(PO4)2", "space_group": "P-1", "property": "orbital make-up of the electronic states", "method": {"name": "r²SCAN, with Löwdin's projections of the states", "program": "our DFT code", "known_error": "In our tests on 61 crystals, our DFT code and VASP agreed within 0.05 eV on a centre and 1 point on a share nine times in ten, but another choice of orbitals often changes a share by 10 to 60% of itself, and typically moves a centre by 0.1 eV, or by 0.3 for an early metal's d and 0.7 for a metal's p."}, "notes": ["Our DFT code projects the states on free atoms' orbitals, made orthogonal by Löwdin's method, and our own script averages over energy, so counts and shares are approximate.", "A shell's centre is the mean energy of the middle 80% of its filled states, over all its element's atoms, and its marks are the means around their 10% and 90% points. Its count includes its share of the bonds, so a formally empty shell has one too.", "What a shell has below the lowest energy that is counted, as in the 2s bands of N, O and F, is left out, so its count can be short.", "Energies are from the valence-band top, and states are counted down to −12 eV. A shell may have gaps between its marks, so its centre is a mean and needn't be a level. Weight in a distant band can pull a mark far out, and the centre too.", "In reality the 5f states of Pa are much changed by spin–orbit coupling and by correlation, which are left out, so their figures are only a rough guide.", "The shares of the highest filled and the lowest empty state are means over any states that are degenerate with them. Those within 0.3 eV can differ, since a flatter band nearby can outweigh that state.", "The rest of the states lies in shells that aren't named, such as most elements' outer s, or in no orbital, as between the atoms. Most metals' empty p shells aren't projected on, so their neighbours' counts and shares take in part of that weight.", "The empty d shell of Ca is projected on for the shares, and not for the counts.", "The d shells of Ca and Pa are wide enough to take in part of the neighbours' states, so their weight in the filled states can be too high.", "The remaining notes are on the crystal's structure and ground state.", "Few compounds of Pa have been made, so a missing competing phase is likelier than usual.", "A partly filled 5f shell has several states in r²SCAN, and a calculation can end in one that is up to 0.1 eV per atom above the lowest, with another gap and another ranking of the magnetic orders.", "r²SCAN puts the filled 5f levels of protactinium too high and the empty ones too low, so the real gap may be much wider than r²SCAN's, as it was by 1.5 to 2 eV in our tests of three dioxides.", "With spin–orbit coupling a gap in r²SCAN is usually too narrow, so it needn't be nearer the real one than the gap without.", "r²SCAN can choose the wrong magnetic order, or give one to a crystal that really has none."], "caution": "The crystal's structure or ground state is in some doubt; see the notes after the results.", "values": {"filled_shells": {"Pa 6d": {"electrons_per_atom": 1.4, "centre_eV": -6.9, "lower_mark_eV": -9.6, "upper_mark_eV": -4.3}, "Pa 5f": {"electrons_per_atom": 1.6, "centre_eV": -1.94, "lower_mark_eV": -7.0, "upper_mark_eV": 0.0}, "P 3p": {"electrons_per_atom": 1.0, "centre_eV": -8.0, "lower_mark_eV": -8.8, "upper_mark_eV": -6.1}, "O 2p": {"electrons_per_atom": 5.0, "centre_eV": -5.67, "lower_mark_eV": -8.8, "upper_mark_eV": -3.6}}, "shares_within_0.3_eV_of_the_valence_band_top_percent": {"Pa 5f": 95, "O 2p": 3, "Pa 6d": 1, "the rest": 1}, "shares_within_0.3_eV_of_the_conduction_band_bottom_percent": {"Pa 5f": 93, "O 2p": 3, "Pa 6d": 2, "the rest": 2}, "shares_of_the_highest_filled_state_percent": {"Pa 5f": 94, "O 2p": 4, "Pa 6d": 1, "the rest": 1}, "shares_of_the_lowest_empty_state_percent": {"Pa 5f": 95, "O 2p": 3, "the rest": 2}, "other_spins_edge_below_the_valence_band_top_eV": 3.09, "other_spins_edge_above_the_conduction_band_bottom_eV": 0.59, "top_and_bottom_have_opposite_spins": false}, "structure": {"cell": {"a": 6.367, "b": 6.643, "c": 6.902, "alpha": 89.03, "beta": 88.91, "gamma": 76.41}, "sites": [["Ca", "2i", 0.0862, 0.2137, 0.1486], ["Pa", "2i", 0.3871, 0.2781, 0.668], ["P", "2i", 0.1175, 0.6957, 0.3393], ["P", "2i", 0.3909, 0.8031, 0.8328], ["O", "2i", -0.0036, 0.3899, 0.8239], ["O", "2i", 0.0599, 0.2396, 0.5043], ["O", "2i", 0.1986, 0.9822, 0.8791], ["O", "2i", 0.2304, 0.8668, 0.2765], ["O", "2i", 0.3001, 0.6135, 0.7969], ["O", "2i", 0.3143, 0.5281, 0.4117], ["O", "2i", 0.4351, 0.2431, 0.0108], ["O", "2i", 0.4995, 0.8772, 0.6493]], "relaxed_in": "r²SCAN", "starting_structure": "a guess, made by putting other elements into another crystal's structure, and relaxing or resizing it with learned potentials"}, "ground_state": {"method": "r²SCAN", "program": "our DFT code", "energy_above_hull_meV_per_atom": 0, "magnetic_order": "ferromagnetic", "kind_of_order_is_decided_in_this_method": false}, "notes_on_the_results": {"notes": ["The remaining notes are on the crystal's structure and ground state.", "The ground state's moments on protactinium are the spins alone, without the orbital moments that spin–orbit coupling brings. The real moments on protactinium, and their order, may be quite different, or they may vanish.", "The magnetic order is undecided, since the lowest states are too close to rank with confidence.", "The gap depends on the order: in r²SCAN and on the same k-points, another state, with opposed spins and no net moment, has a gap that is 0.10 eV wider."]}, "run_times": {"this_property": ["Our DFT code, r²SCAN single point with density of states, 2 runs (24 atoms, 5×5×5 k-mesh, 648-point k-mesh for the density of states, spin-polarised): 1.9 to 6.3 min each on 16 vCPUs.", "Of these, the runs added for the analysis of the shells (methods run: r²SCAN) used 1.7 vCPU-hours.", "Of these, the runs added for the analysis of the band edges (methods run: r²SCAN) used 30 vCPU-minutes.", "A calculation may also rest on runs that weren't added for it."]}}